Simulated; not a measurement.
{"material": "amorphous Ti₀.₈Sc₀.₂O₁.₉ on Si", "family": "amorphous insulators on silicon, germanium and other cubic channels", "design": {"channel": "Si", "host": "Ti", "guest": "Sc", "share": 0.2, "nitrogen": 0}, "what": "one cell of amorphous Ti₀.₈Sc₀.₂O₁.₉", "formula": "Sc8Ti32O76", "method": "Quenched from the melt with the learned potential PET-MAD, which also gave the vibrations, and relaxed with its cell in r²SCAN (our DFT code). The gap with vibrations is from one snapshot, so its difference from the gap at rest is noisy. A gap is at Γ. It passes over one filled level for every 20 anions, and up to as many empty ones that are spread over fewer than ten atoms. The number of empty levels that are passed over is 0 in r²SCAN, 0 in HSE06, and in dielectric-dependent PBE0 0 at rest and 2 in the snapshot. So those four gaps may not all end on the same level. With no empty level passed over in each, and the same filled ones, the gaps would be 3.40, 4.59, 5.00 and 4.63 eV. Our DFT code is version 0.2.0, and VASP is version 6.6.1, in our patched build r10. PET-MAD gives forces in two ways, as the gradient of its energy and by a quicker direct prediction, which needn't agree with it. This cell was quenched with the gradient, and the glasses in the method's own check against measurements with the direct forces. The optical permittivity is from r²SCAN in VASP.", "check_against_measurements": {"summary": "This method failed its check, against internal photoemission from one group on 12 channels and photoemission from seven groups on silicon. Between channels, a change in the insulator's conduction edge over the channel's valence edge was 0.68 eV off (root mean square), where 0.5 was allowed and predicting no change gives 0.70. A change of insulator was 0.69 eV off for electrons, against 0.64, and 0.87 for holes, against 0.92. Without silica, both were about twice as far off as predicting no change. Against internal photoemission, the conduction edges of insulators other than silica lay 0.5 eV too low on silicon, on average, and 0.5 eV too high on germanium. Barriers for holes were 0.7 eV too high on average, and Al₂O₃'s and HfO₂'s on silicon 0.9 to 2.3 eV too high. Nine of the alloy channels weren't compared, SiGe among them. The channel's gap, which the barrier for electrons subtracts, is unchecked, as are the density, the permittivity and the bonds.", "properties": {}}, "caveats": ["By our own rule, a cell is partly crystallised if its cations' strongest Bragg peak is over half a perfect crystal's. Glassy ones have 0.15 to 0.4 of it, and some lie between.", "The hybrid's gaps of these glasses can miss those of real films by about 2 eV either way. Silica's is 9.9 eV against a measured 8.9 (Afanas'ev and Stesmans, 2000)."], "quench_ps": 14.1, "partly_crystallised": false, "density_g_cm3": 3.441, "optical_permittivity_zz": 4.683, "gap_ev": {"r2scan": 3.397, "hse06": 4.588, "dielectric_dependent_pbe0": 5.003, "dielectric_dependent_pbe0_with_vibrations": 4.841}, "cations": {"Sc": {"anions_around": 6.5, "median_bond_angstrom": 2.167}, "Ti": {"anions_around": 5.344, "median_bond_angstrom": 1.91}}, "largest_force_left_ev_angstrom": 0.021, "structure_from_learned_potential": {"lattice_angstrom": [[11.477, 0.0, 0.0], [0.0, 11.477, 0.0], [0.0, 0.0, 11.477]], "sites_fractional": [["O", 0.1853, 0.5539, 0.9463], ["O", 0.1928, 0.0507, 0.4787], ["O", 0.7712, 0.5629, 0.2379], ["O", 0.0929, 0.8084, 0.0498], ["Ti", 0.0041, 0.0585, 0.7588], ["O", 0.932, 0.6911, 0.8141], ["O", 0.6089, 0.1201, 0.6613], ["Ti", 0.3625, 0.3132, 0.6754], ["Ti", 0.5674, 0.0367, 0.5114], ["Ti", 0.7402, 0.9322, 0.9718], ["O", 0.2977, 0.8823, 0.6715], ["Sc", 0.0223, 0.7203, 0.6555], ["Ti", 0.3797, 0.1351, 0.879], ["O", 0.6363, 0.5679, 0.8571], ["Ti", 0.2868, 0.5929, 0.8173], ["O", 0.9786, 0.1047, 0.4467], ["Ti", 0.7423, 0.1386, 0.7465], ["Ti", 0.9132, 0.6002, 0.1965], ["Ti", 0.2492, 0.5023, 0.5453], ["Ti", 0.6969, 0.5174, 0.3774], ["O", 0.3237, 0.8314, 0.4168], ["O", 0.8984, 0.0078, 0.2255], ["O", 0.2976, 0.4735, 0.7069], ["O", 0.6044, 0.4646, 0.5224], ["Ti", 0.9786, 0.8948, 0.1399], ["Ti", 0.6135, 0.3295, 0.607], ["O", 0.5283, 0.094, 0.359], ["O", 0.9689, 0.9206, 0.661], ["O", 0.1081, 0.5621, 0.5563], ["O", 0.5536, 0.8716, 0.4944], ["O", 0.1136, 0.8002, 0.5158], ["Sc", 0.8407, 0.2514, 0.4948], ["O", 0.0033, 0.4675, 0.1926], ["O", 0.4093, 0.2733, 0.3088], ["O", 0.6514, 0.2278, 0.4812], ["O", 0.4413, 0.3104, 0.5415], ["Ti", 0.5881, 0.7246, 0.8217], ["Ti", 0.5371, 0.4437, 0.8863], ["O", 0.4522, 0.8062, 0.2435], ["O", 0.9339, 0.7629, 0.2265], ["O", 0.6492, 0.7559, 0.6871], ["O", 0.7387, 0.9777, 0.5114], ["O", 0.4154, 0.6879, 0.7797], ["O", 0.6217, 0.9004, 0.0822], ["O", 0.377, 0.5903, 0.5135], ["Ti", 0.2422, 0.9065, 0.5287], ["O", 0.4727, 0.5842, 0.3048], ["O", 0.8827, 0.8878, 0.0174], ["O", 0.3882, 0.4851, 0.9125], ["O", 0.7191, 0.7592, 0.9155], ["O", 0.1077, 0.8853, 0.2976], ["O", 0.822, 0.4375, 0.4352], ["Ti", 0.2926, 0.8531, 0.2484], ["Ti", 0.6166, 0.2319, 0.3178], ["O", 0.5158, 0.3582, 0.7476], ["O", 0.6046, 0.3965, 0.3145], ["Ti", 0.016, 0.7752, 0.3792], ["O", 0.7608, 0.3131, 0.6523], ["O", 0.1026, 0.1423, 0.6697], ["O", 0.3035, 0.2527, 0.9359], ["O", 0.4061, 0.044, 0.5234], ["Sc", 0.2441, 0.3987, 0.0037], ["Ti", 0.1801, 0.9357, 0.9938], ["O", 0.9895, 0.6115, 0.3653], ["Sc", 0.4737, 0.7296, 0.4156], ["O", 0.1964, 0.2218, 0.365], ["O", 0.2235, 0.3236, 0.5794], ["O", 0.8624, 0.1162, 0.6323], ["O", 0.8925, 0.8314, 0.4578], ["O", 0.4986, 0.8531, 0.8952], ["O", 0.328, 0.902, 0.0936], ["O", 0.2668, 0.4464, 0.3883], ["O", 0.0821, 0.9837, 0.8719], ["O", 0.2955, 0.029, 0.2795], ["Ti", 0.2703, 0.3416, 0.2701], ["Ti", 0.8329, 0.1488, 0.1815], ["Ti", 0.1145, 0.2154, 0.5295], ["Ti", 0.4826, 0.8349, 0.0752], ["O", 0.2537, 0.6983, 0.2181], ["O", 0.857, 0.2881, 0.069], ["Sc", 0.0749, 0.6847, 0.9275], ["Ti", 0.8891, 0.316, 0.9101], ["O", 0.9887, 0.2032, 0.2218], ["Sc", 0.4575, 0.4421, 0.4145], ["O", 0.8947, 0.6161, 0.585], ["Ti", 0.9598, 0.5124, 0.4939], ["O", 0.577, 0.3576, 0.0074], ["O", 0.0435, 0.3495, 0.9651], ["O", 0.7242, 0.2481, 0.8709], ["Sc", 0.0978, 0.0744, 0.2946], ["Ti", 0.8199, 0.6202, 0.899], ["O", 0.7456, 0.9995, 0.8236], ["Ti", 0.3515, 0.1205, 0.3892], ["O", 0.2442, 0.7827, 0.9055], ["O", 0.1782, 0.3018, 0.1432], ["O", 0.5245, 0.1216, 0.9469], ["O", 0.8466, 0.4629, 0.8679], ["O", 0.1062, 0.0154, 0.1118], ["O", 0.7641, 0.082, 0.0388], ["O", 0.0017, 0.334, 0.5168], ["Ti", 0.0154, 0.3287, 0.1243], ["O", 0.3283, 0.4611, 0.154], ["O", 0.3661, 0.1675, 0.7248], ["O", 0.3078, 0.9946, 0.8912], ["Ti", 0.6408, 0.2059, 0.0048], ["Ti", 0.3525, 0.8455, 0.8166], ["Sc", 0.7109, 0.7967, 0.5295], ["O", 0.914, 0.6241, 0.0306], ["O", 0.6504, 0.1985, 0.1674], ["O", 0.6542, 0.669, 0.426], ["Ti", 0.3822, 0.6113, 0.1783], ["O", 0.4672, 0.6756, 0.0575], ["O", 0.9257, 0.179, 0.8321], ["O", 0.1527, 0.6631, 0.7551], ["O", 0.7839, 0.2038, 0.3263], ["Ti", 0.8974, 0.99, 0.5302]]}, "structure_after_r2scan": {"lattice_angstrom": [[11.357, 0.067, -0.044], [0.067, 11.173, 0.144], [-0.044, 0.144, 11.818]], "sites_fractional": [["O", 0.1784, 0.5499, 0.9381], ["O", 0.1925, 0.051, 0.475], ["O", 0.7705, 0.5613, 0.234], ["O", 0.0998, 0.8051, 0.0526], ["Ti", 0.0038, 0.0506, 0.7554], ["O", 0.9315, 0.6897, 0.8121], ["O", 0.6097, 0.1157, 0.6636], ["Ti", 0.3598, 0.3168, 0.6754], ["Ti", 0.5686, 0.0373, 0.5154], ["Ti", 0.7451, 0.9282, 0.9711], ["O", 0.2975, 0.8839, 0.6739], ["Sc", 0.019, 0.7208, 0.654], ["Ti", 0.3846, 0.1351, 0.883], ["O", 0.6389, 0.5682, 0.8562], ["Ti", 0.2858, 0.5943, 0.8173], ["O", 0.9761, 0.108, 0.4475], ["Ti", 0.7448, 0.1399, 0.7456], ["Ti", 0.913, 0.6003, 0.1887], ["Ti", 0.2436, 0.5075, 0.5447], ["Ti", 0.692, 0.5192, 0.3681], ["O", 0.3287, 0.8394, 0.414], ["O", 0.8997, 0.0049, 0.2244], ["O", 0.2957, 0.4792, 0.7036], ["O", 0.6002, 0.4642, 0.5147], ["Ti", 0.9856, 0.8942, 0.1403], ["Ti", 0.6092, 0.329, 0.6032], ["O", 0.5235, 0.0905, 0.3623], ["O", 0.9695, 0.9095, 0.6587], ["O", 0.097, 0.5622, 0.5669], ["O", 0.5559, 0.8695, 0.4996], ["O", 0.1197, 0.7986, 0.5122], ["Sc", 0.8359, 0.2491, 0.4936], ["O", 0.0135, 0.4713, 0.1906], ["O", 0.3994, 0.2787, 0.3154], ["O", 0.6468, 0.2227, 0.4811], ["O", 0.4375, 0.3081, 0.5445], ["Ti", 0.5892, 0.7288, 0.8173], ["Ti", 0.5371, 0.4426, 0.8807], ["O", 0.4562, 0.8133, 0.2419], ["O", 0.9439, 0.7575, 0.2265], ["O", 0.6548, 0.7587, 0.6877], ["O", 0.741, 0.9752, 0.5136], ["O", 0.4196, 0.6885, 0.7789], ["O", 0.6267, 0.8955, 0.0805], ["O", 0.3752, 0.5935, 0.5108], ["Ti", 0.2488, 0.9063, 0.5302], ["O", 0.4767, 0.5846, 0.308], ["O", 0.8862, 0.8808, 0.0221], ["O", 0.3863, 0.4829, 0.9114], ["O", 0.7205, 0.7606, 0.9135], ["O", 0.1094, 0.8889, 0.2941], ["O", 0.8167, 0.4372, 0.4335], ["Ti", 0.2968, 0.8628, 0.2487], ["Ti", 0.6172, 0.225, 0.3159], ["O", 0.5159, 0.3614, 0.7433], ["O", 0.6008, 0.3912, 0.3142], ["Ti", 0.0236, 0.7721, 0.3795], ["O", 0.7577, 0.3101, 0.6497], ["O", 0.1053, 0.1292, 0.6651], ["O", 0.3094, 0.2494, 0.9474], ["O", 0.4039, 0.047, 0.5261], ["Sc", 0.2436, 0.3977, 0.0092], ["Ti", 0.1807, 0.9376, 0.9954], ["O", 0.9887, 0.606, 0.3716], ["Sc", 0.4768, 0.7321, 0.4152], ["O", 0.1852, 0.2294, 0.37], ["O", 0.2197, 0.327, 0.5795], ["O", 0.8638, 0.1112, 0.6335], ["O", 0.8986, 0.8345, 0.4497], ["O", 0.5004, 0.8558, 0.8938], ["O", 0.3277, 0.9097, 0.0941], ["O", 0.2578, 0.4552, 0.3907], ["O", 0.0786, 0.9682, 0.8688], ["O", 0.2893, 0.0396, 0.2783], ["Ti", 0.2589, 0.3499, 0.2744], ["Ti", 0.8292, 0.1482, 0.1823], ["Ti", 0.1119, 0.2147, 0.5301], ["Ti", 0.4836, 0.8374, 0.0756], ["O", 0.2547, 0.704, 0.2253], ["O", 0.8549, 0.2903, 0.0677], ["Sc", 0.0763, 0.6928, 0.9216], ["Ti", 0.8935, 0.3107, 0.9104], ["O", 0.9826, 0.2066, 0.2255], ["Sc", 0.4517, 0.4391, 0.4145], ["O", 0.8798, 0.6292, 0.579], ["Ti", 0.9496, 0.5157, 0.4985], ["O", 0.5784, 0.3576, 0.002], ["O", 0.0483, 0.3424, 0.9703], ["O", 0.7281, 0.2449, 0.8713], ["Sc", 0.0949, 0.0786, 0.2967], ["Ti", 0.8205, 0.6184, 0.8968], ["O", 0.7601, 0.999, 0.8267], ["Ti", 0.348, 0.1233, 0.3919], ["O", 0.2526, 0.7752, 0.9099], ["O", 0.178, 0.2961, 0.1479], ["O", 0.533, 0.1135, 0.9465], ["O", 0.8526, 0.4587, 0.8622], ["O", 0.1036, 0.0203, 0.1051], ["O", 0.7694, 0.0812, 0.0399], ["O", 0.9948, 0.3336, 0.5227], ["Ti", 0.0141, 0.3291, 0.1233], ["O", 0.3213, 0.466, 0.1575], ["O", 0.3626, 0.1702, 0.7334], ["O", 0.3052, 0.996, 0.8918], ["Ti", 0.6458, 0.203, 0.0049], ["Ti", 0.3526, 0.8474, 0.8175], ["Sc", 0.7195, 0.7882, 0.5316], ["O", 0.9106, 0.6221, 0.0279], ["O", 0.6468, 0.1946, 0.1668], ["O", 0.6583, 0.672, 0.4208], ["Ti", 0.3825, 0.6152, 0.1844], ["O", 0.4655, 0.6758, 0.0631], ["O", 0.9342, 0.1809, 0.8243], ["O", 0.1536, 0.6735, 0.7546], ["O", 0.7806, 0.197, 0.3272], ["Ti", 0.9003, 0.987, 0.5304]]}, "run_times": ["r²SCAN and HSE06 on the channel's crystal in our DFT code (8 atoms): 26 s on 16 vCPUs (Intel Xeon).", "melt and quench of the insulator on the channel with PET-MAD, 10 runs (220 atoms): 549 to 1,225 s each on 16 vCPUs (AMD EPYC, Intel Xeon).", "r²SCAN relaxation of the stack in our DFT code, 10 runs (220 atoms): 139 to 567 s each on 16 vCPUs (AMD EPYC, Intel Xeon).", "melt, quench and vibrations of the glass with PET-MAD, on its energy's gradient, 6 runs (116 atoms): 4,211 to 4,891 s each on 4 vCPUs (AMD EPYC).", "r²SCAN relaxation of the glass in our DFT code, 6 runs (116 atoms): 177 to 601 s each on 16 vCPUs (AMD EPYC, Intel Xeon).", "levels of the glass in our DFT code, once with HSE06 and twice with dielectric-dependent PBE0, 6 runs (116 atoms): 321 to 1,067 s each on 16 vCPUs (AMD EPYC, Intel Xeon)."]}